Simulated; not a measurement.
{"formula": "TaSi2", "space_group": "I4/mmm", "property": "Bader charges", "method": {"name": "r²SCAN, with Bader's analysis of the density", "program": "our DFT code", "known_error": "In our tests on over 100 crystals, our DFT code's and VASP's mean charges of an element differed by 0.01 e in the median, and by about 0.3 e at most, in perchlorates, where our DFT code's match a calculation with all the electrons."}, "notes": ["A Bader charge is not an oxidation state: in a salt it's usually smaller, and in an alloy it also counts how the atoms share the space.", "Our own script averages the atoms' charges, and gives any maximum of the density on a bond between two like atoms of a non-metal or metalloid to those atoms.", "Electrons between the atoms, as in an electride, count as an atom's unless the density has a maximum there.", "The values leave out spin–orbit coupling."], "caution": "The crystal's structure or ground state is in some doubt; see the notes after the results.", "structure": {"cell": {"a": 3.267, "c": 8.153}, "sites": [["Ta", "2a", 0, 0, 0], ["Si", "4e", 0, 0, 0.3317]], "relaxed_in": "r²SCAN", "starting_structure": "a calculated one from the Alexandria database"}, "values": {"mean_charges_e": {"Ta": 0.95, "Si": -0.47}, "mean_basin_volumes_Å3": {"Ta": 13.9, "Si": 14.8}}, "ground_state": {"method": "r²SCAN", "program": "our DFT code", "energy_above_hull_meV_per_atom": 82, "magnetic_order": "none"}, "notes_on_the_results": {"notes": ["The remaining notes are on the crystal's structure and ground state.", "The crystal lies 82 meV per atom above another structure of this formula, a measured one (COD 1532207) in space group P6_422."]}, "run_times": {"this_property": ["Our DFT code, r²SCAN single point with Bader charges (3 atoms, 4,800 k-points): 11 s on 4 vCPUs (AMD EPYC)."]}}